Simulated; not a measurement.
{"formula": "CuNiFeF6", "space_group": "P4_2nm", "property": "orbital make-up of the electronic states", "method": {"name": "r²SCAN+U (U = 2.4 eV on Ni and 2.5 eV on Fe), with Löwdin's projections of the states", "program": "our DFT code", "known_error": "In our tests on eleven compounds of Cr to Ni, VASP's U, which acts on other orbitals than our DFT code's, gave the d states 1 to 9 points more of the valence edge, in one made the lowest empty state another band's, and moved the d states' centre up by up to 0.4 eV and the anion's p down by up to 0.6 in the five where those were compared, while another choice of orbitals often changes a share by 10 to 60% of itself."}, "notes": ["Our DFT code projects the states on free atoms' orbitals, made orthogonal by Löwdin's method, and our own script averages over energy, so counts and shares are approximate.", "A shell's centre is the mean energy of the middle 80% of its filled states, over all its element's atoms, and its marks are the means around their 10% and 90% points. Its count includes its share of the bonds, so a formally empty shell has one too.", "What a shell has below the lowest energy that is counted, as in the 2s bands of N, O and F, is left out, so its count can be short.", "Energies are from the valence-band top, and states are counted down to −12 eV. A shell may have gaps between its marks, so its centre is a mean and needn't be a level. Weight in a distant band can pull a mark far out, and the centre too.", "The U lowers the filled states of the shell that it acts on and raises the empty ones, so these figures depend on its size.", "The shares of the highest filled and the lowest empty state are means over any states that are degenerate with them. Those within 0.3 eV can differ, since a flatter band nearby can outweigh that state.", "The rest of the states lies in shells that aren't named, such as most elements' outer s, or in no orbital, as between the atoms. Most metals' empty p shells aren't projected on, so their neighbours' counts and shares take in part of that weight.", "The remaining notes are on the crystal's structure and ground state.", "r²SCAN+U can choose the wrong magnetic order, or give one to a crystal that really has none."], "caution": "The crystal's structure or ground state is in some doubt; see the notes after the results.", "structure": {"cell": {"a": 4.628, "c": 9.636}, "sites": [["Cu", "2a", 0, 0, 0], ["Ni", "2a", 0, 0, 0.3343], ["Fe", "2a", 0, 0, 0.6677], ["F", "4c", 0.2028, 0.2028, 0.497], ["F", "4c", 0.1978, 0.1978, 0.1735], ["F", "4c", 0.2007, 0.2007, 0.8323]], "relaxed_in": "r²SCAN+U (U = 2.4 eV on Ni and 2.5 eV on Fe)", "starting_structure": "a calculated one from the Alexandria database"}, "values": {"filled_shells": {"Cu 3d": {"electrons_per_atom": 9.2, "centre_eV": -2.36, "lower_mark_eV": -5.3, "upper_mark_eV": -0.9}, "Ni 3d": {"electrons_per_atom": 8.1, "centre_eV": -3.84, "lower_mark_eV": -7.0, "upper_mark_eV": -2.5}, "Fe 3d": {"electrons_per_atom": 6.0, "centre_eV": -3.95, "lower_mark_eV": -7.0, "upper_mark_eV": -0.6}, "F 2p": {"electrons_per_atom": 5.7, "centre_eV": -5.46, "lower_mark_eV": -7.3, "upper_mark_eV": -3.2}}, "shares_within_0.3_eV_of_the_valence_band_top_percent": {"Fe 3d": 81, "Cu 3d": 14, "F 2p": 4, "the rest": 1}, "shares_within_0.3_eV_of_the_conduction_band_bottom_percent": {"Cu 3d": 67, "F 2p": 16, "Fe 3d": 14, "Ni 3d": 1, "the rest": 3}, "shares_of_the_highest_filled_state_percent": {"Fe 3d": 94, "F 2p": 5, "the rest": 1}, "shares_of_the_lowest_empty_state_percent": {"Cu 3d": 67, "Fe 3d": 17, "F 2p": 11, "the rest": 4}, "other_spins_edge_below_the_valence_band_top_eV": 1.22, "other_spins_edge_above_the_conduction_band_bottom_eV": 2.52, "top_and_bottom_have_opposite_spins": false}, "ground_state": {"method": "r²SCAN+U", "program": "our DFT code", "energy_above_hull_meV_per_atom": 29, "magnetic_order": "ferrimagnetic"}, "notes_on_the_results": {"notes": ["The remaining notes are on the crystal's structure and ground state.", "The electrons with a U may settle in several states, and this is the lowest that a search found in this cell.", "The crystal has moments on Cu, which has no U, and in our tests on such compounds so narrow a gap in r²SCAN+U was typically a seventh of HSE06's."]}, "run_times": {"this_property": ["Our DFT code, r²SCAN+U single point with density of states (18 atoms, 147 k-points, 864-point k-mesh for the density of states, spin-polarised): 67 s on 16 vCPUs (AMD EPYC)."]}}